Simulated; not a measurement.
{"formula": "Ba3SrBiO6", "space_group": "R-3", "property": "relaxed structure and formation energy", "method": {"name": "r²SCAN", "program": "dft", "known_error": "On oxides and halides in our tests, it missed measured formation enthalpies by 0.07 eV per atom and volumes by 1% on average. Its competing phases and elements may have used any of our builds. Put on one zero, their energies agreed within 0.13 meV per atom in nine of ten, but about one magnetic run in fifty ended in another state."}, "notes": ["A learned potential took the relaxation's first steps, and DFT finished it. No distortion of lower symmetry was looked for, except any that an order of spins or orbitals brings, so the crystal may be unstable against one.", "The values with spin–orbit coupling rest on a further run, with no atom moved. All the others leave it out. In our tests on four compounds of Pb, formation energies lay 0.12 eV per atom below measured enthalpies on average without the coupling, and 0.03 below with it.", "The hull is built from a list of measured and predicted phases of these elements, in the same method. Most of those were relaxed by a learned potential and then loosely by DFT, which in a few left the potential's cell as it was.", "Without spin–orbit coupling, which lowers free atoms of Tl, Pb, Bi and Po, the cohesive energy is too high.", "A label such as Bi1 counts that element's sites, in the structure's order.", "The formation energy is relative to bcc Ba, fcc Sr (ferromagnetic in r²SCAN, unlike the real metal; the moments lower that metal by about 8 meV per Sr atom), rhombohedral Bi and O₂ molecules.", "Our list of phases has no other structure of this formula, so none was compared."], "structure": {"cell": {"a": 10.605, "c": 12.554}, "sites": [["Ba", "18f", 0.0043, 0.3608, 0.2489], ["Sr", "6c", 0, 0, 0.2524], ["Bi", "3a", 0, 0, 0], ["Bi", "3b", 0, 0, 0.5], ["O", "18f", 0.0183, 0.1858, 0.3837], ["O", "18f", 0.0273, 0.8525, 0.899]], "relaxed_in": "r²SCAN", "before_relaxation": {"source": "a guess, made by putting other elements into another crystal's structure, and relaxing or resizing it with learned potentials", "space_group": "R-3", "cell": {"a": 10.606, "c": 12.508}, "sites": [["Ba", "18f", 0.0034, 0.3603, 0.2489], ["Sr", "6c", 0, 0, 0.2523], ["Bi", "3a", 0, 0, 0], ["Bi", "3b", 0, 0, 0.5], ["O", "18f", 0.0189, 0.1867, 0.3848], ["O", "18f", 0.0301, 0.8539, 0.8981]]}}, "values": {"formation_energy_eV_per_atom": -2.46, "energy_above_hull_meV_per_atom": 7, "cohesive_energy_eV_per_atom": 4.94, "band_gap_eV": 0.77, "gap_is_direct": false, "least_direct_gap_eV": 1.12, "density_g_per_cm3": 6.56, "volume_Å3_per_atom": 18.53, "magnetic_order": "none", "formation_energy_with_spin_orbit_eV_per_atom": -2.421, "band_gap_with_spin_orbit_eV": 0.77, "least_direct_gap_with_spin_orbit_eV": 1.12, "dimensions_of_bonding": 3, "is_polar": false, "nearest_neighbours_Å": {"Bi–O": 2.14, "Sr–O": 2.5, "Ba–O": 2.57}, "neighbours": {"Ba": "8 O at 2.57 to 3.12 Å", "Sr": "6 O (3 at 2.50 and 3 at 2.57 Å) [distorted SrO₆ trigonal prism]", "Bi1": "6 O at 2.14 Å [BiO₆ octahedron]", "Bi2": "6 O at 2.38 Å [BiO₆ octahedron, angles 86 to 94°]", "O1": "1 Bi at 2.38 Å, 1 Sr at 2.50 Å and 4 Ba (1 at 2.57, 2 at 2.91 and 1 at 3.01 Å)", "O2": "1 Bi at 2.14 Å, 1 Sr at 2.57 Å and 4 Ba at 2.81 to 3.12 Å"}, "shortest_distances_of_other_pairs_Å": {"Sr–Bi": 3.11, "Ba–Bi": 3.53, "Ba–Sr": 3.8, "Ba–Ba": 3.95}, "lowest_mixture_of_other_formulas": [{"formula": "Ba6SrBi3O14", "space_group": "P1", "share_of_atoms": 0.436, "formation_energy_eV_per_atom": -2.264, "structure_is_from": "our own calculations"}, {"formula": "BaO", "space_group": "Fm-3m", "share_of_atoms": 0.218, "formation_energy_eV_per_atom": -2.759, "structure_is_from": "the Materials Project"}, {"formula": "Ba3Bi2O6", "space_group": "P-1", "share_of_atoms": 0.2, "formation_energy_eV_per_atom": -2.222, "structure_is_by_analogy": true}, {"formula": "SrO", "space_group": "Fm-3m", "share_of_atoms": 0.145, "formation_energy_eV_per_atom": -2.976, "structure_is_from": "the Materials Project"}], "energy_above_that_mixture_meV_per_atom": 7}, "notes_on_the_results": {"notes": ["Through its 8 O, Ba shares faces with 4 Ba and 2 Bi, edges with 4 Ba and 3 Sr, and corners with 4 Ba, 2 Sr and 2 Bi. Through its 6 O, Sr shares faces with 2 Bi, edges with 9 Ba, and corners with 6 Ba. Through its 6 O, each Bi shares faces with 6 Ba and 2 Sr, and corners with 6 Ba.", "The relaxed crystal is itself among the listed phases, one built by analogy with a form of NaBa₃BiO₆.", "No moments survive from a start with parallel spins.", "The band gap is indirect, from the zone-boundary point k = (0, 1, 0.5) to Γ. The least direct gap lies at Γ. Here k is in the reciprocal axes of the conventional cell.", "At its size, the gap in r²SCAN is typically 20 to 40% too narrow, by our tests, and can be under half the real one."]}, "run_times": {"relaxation_and_ground_state": ["The learned potential PET-MAD, first guess at the structure, which DFT may not use (22 atoms): 13 s on 4 vCPUs (AMD EPYC).", "r²SCAN single point, 2 runs (22 atoms): 10 s (32 k-points) and 13 s (3×3×3 k-mesh, spin-polarised) on 4 vCPUs (AMD EPYC).", "r²SCAN single point (22 atoms, 108 k-points): 8 s on 16 vCPUs (AMD EPYC).", "r²SCAN relaxation (22 atoms, 54 k-points, 10 steps): 17 s on 16 vCPUs (AMD EPYC).", "r²SCAN single point with band energies, 2 runs (22 atoms, 54 k-points): 9 s (bands at 13 k-points) and 14 s (bands at 71 k-points) on 16 vCPUs (AMD EPYC).", "r²SCAN+SOC single point with band energies (22 atoms, 32 k-points, bands at 8 k-points): 18 s on 16 vCPUs (AMD EPYC).", "Together these used 20 vCPU-minutes."]}}